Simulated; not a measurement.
{"formula": "CsCr5Se8", "space_group": "C2/m", "property": "electronic permittivity and Born charges", "method": {"name": "HSE06 perturbation theory, with the ions held, on the structure from r²SCAN, in its magnetic order", "program": "dft", "known_error": "In our tests of HSE06 on 15 magnetic insulators, beside four in which it gave no value or didn't finish, the electronic permittivity was typically 6% from the measured one, and no crystal's mean error was much over 10%, except in two compounds of Eu, whose values were 20 and 51% too high."}, "notes": ["The indices and the reflectance, at normal incidence, hold well below the gap and above the vibrations, and the polarisability is by Clausius and Mossotti's relation. A single permittivity is a mean over directions, and the single index and the reflectance follow from the mean electronic permittivity. The principal indices are listed lowest first, and the birefringence is their spread.", "Tensors have x along a and y in the plane of a and b, and a Born tensor is that of the atom at its site's listed position, with a row for each direction of the field. An element's sites are numbered in the structure's order.", "The structure's stability wasn't tested in HSE06.", "The remaining notes are on the crystal's structure and ground state.", "r²SCAN can choose the wrong magnetic order, or give one to a crystal that really has none."], "caution": "Some of these results are doubtful; see the notes after them.", "structure": {"cell": {"a": 19.04, "b": 3.693, "c": 9.236, "beta": 104.82}, "sites": [["Cs", "2a", 0, 0, 0], ["Cr", "2d", 0, 0.5, 0.5], ["Cr", "4i", 0.1596, 0, 0.4812], ["Cr", "4i", 0.2049, 0, 0.8342], ["Se", "4i", 0.0758, 0, 0.6515], ["Se", "4i", 0.2608, 0, 0.3422], ["Se", "4i", 0.3279, 0, 0.0123], ["Se", "4i", 0.4122, 0, 0.6656]], "relaxed_in": "r²SCAN", "starting_structure": "a calculated one from the Materials Project"}, "values": {"electronic_permittivity": 9.82, "refractive_index": 3.13, "principal_refractive_indices": [2.932, 3.106, 3.35], "birefringence": 0.418, "reflectance_below_the_gap": 0.267, "electronic_polarisability_Å3_per_formula_unit": 55.9, "electronic_permittivity_tensor": [[9.12, 0, 0.53], [0, 11.2, 0], [0.53, 0, 9.13]], "born_charges_e": [{"site": "Cs", "mean": 1.67, "tensor": [[1.85, 0, -0.1], [0, 1.1, 0], [0.01, 0, 2.05]]}, {"site": "Cr1", "mean": 2.2, "tensor": [[3.26, 0, 0.05], [0, 2.36, 0], [-0.08, 0, 0.98]]}, {"site": "Cr2", "mean": 2.31, "tensor": [[2.51, 0, -0.23], [0, 3.05, 0], [0.04, 0, 1.37]]}, {"site": "Cr3", "mean": 2.44, "tensor": [[1.26, 0, 0.48], [0, 2.7, 0], [0.54, 0, 3.35]]}, {"site": "Se1", "mean": -1.68, "tensor": [[-2.43, 0, -0.62], [0, -0.92, 0], [-0.79, 0, -1.69]]}, {"site": "Se2", "mean": -2.33, "tensor": [[-1.39, 0, 0.45], [0, -3.45, 0], [0.59, 0, -2.17]]}, {"site": "Se3", "mean": -1.26, "tensor": [[-1.03, 0, -0.17], [0, -1.49, 0], [-0.27, 0, -1.26]]}, {"site": "Se4", "mean": -1.41, "tensor": [[-1.48, 0, 0.11], [0, -1.63, 0], [-0.07, 0, -1.11]]}]}, "ground_state": {"method": "r²SCAN", "program": "dft", "energy_above_hull_meV_per_atom": 0, "magnetic_order": "ferromagnetic", "kind_of_order_is_decided_in_this_method": false}, "notes_on_the_results": {"notes": ["Those differ slightly, which adds to the error of any difference between the runs, and can by itself fail a check.", "The field's first k-mesh was too coarse, so HSE06's response is from a finer one.", "Where the gap without exact exchange is narrow or closed, as it is here, HSE06's electronic permittivity can be far off.", "The remaining notes are on the crystal's structure and ground state.", "The magnetic order is undecided, since the lowest states are too close to rank with confidence.", "The gap depends on the order: in r²SCAN and on the same k-points, another state, with opposed spins and no net moment, has a gap that is 0.42 eV wider.", "Without a U, the gap in r²SCAN of a compound with moments on an open d shell can be several times too narrow."]}, "run_times": {"this_property": ["HSE06 single point (14 atoms, 24 k-points, spin-polarised): 66 s on 16 vCPUs (Intel Xeon).", "HSE06 DFPT permittivity and Born charges with their ground state (14 atoms, 24 k-points, spin-polarised): 51 min on 32 vCPUs (Intel Xeon).", "PBEsol+U single point, 12 runs (14 atoms, spin-polarised): from 10 s (36 k-points) to 36 s (25 k-points, light settings) on 4 vCPUs, summing to 4.3 min.", "PBEsol+U single point, 2 runs (14 atoms, spin-polarised): 30 s (144 k-points) and 63 s (360 k-points) on 16 vCPUs (Intel Xeon).", "PBEsol+U search for the lowest filling of the orbitals, 2 runs (14 atoms, 10 k-points, spin-polarised, light settings): 9 to 18 s each on 4 vCPUs.", "PBEsol+U single point with band energies, 5 runs (14 atoms, 360 k-points, spin-polarised): from 34 s (bands at 33 k-points) to 57 s (bands at 22 k-points) on 16 vCPUs (Intel Xeon), summing to 4.0 min.", "HSE06 DFPT permittivity and Born charges with their ground state (14 atoms, 120 k-points, further k-points of its own for the field's response, spin-polarised): 1.8 h on 32 vCPUs (Intel Xeon).", "Together these used 85 vCPU-hours."]}}